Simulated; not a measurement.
{"formula": "Rb2CdBr4", "space_group": "P2_1/m", "property": "band gap", "method": {"name": "HSE06, without phonons or spin–orbit coupling, but for the values that name the coupling", "program": "dft"}, "caution": "The crystal's structure or ground state is in some doubt; see the notes after the results.", "values": {"band_gap_eV": 4.36, "gap_type": "direct", "valence_top_at": "Γ", "conduction_bottom_at": "Γ", "least_direct_gap_eV": 4.36, "band_gap_with_spin_orbit_eV": 4.29}, "structure": {"cell": {"a": 7.568, "b": 7.536, "c": 9.487, "beta": 109.01}, "sites": [["Rb", "2e", 0.2139, 0.25, 0.052], ["Rb", "2e", 0.2678, 0.25, 0.5697], ["Cd", "2e", 0.7766, 0.25, 0.2036], ["Br", "2e", 0.5781, 0.25, 0.3791], ["Br", "2e", 0.5926, 0.25, 0.9197], ["Br", "4f", -0.0144, 0.0115, 0.7341]], "relaxed_in": "r²SCAN+rVV10", "starting_structure": "a calculated one from the Open Quantum Materials Database"}, "ground_state": {"method": "r²SCAN+rVV10", "program": "dft", "energy_above_hull_meV_per_atom": 37, "band_gap_eV": 3.69, "magnetic_order": "none"}, "notes_on_the_results": {"notes": ["The gap with spin–orbit coupling is HSE06's, less the 0.07 eV that the coupling takes from the gap in r²SCAN on this structure.", "The remaining notes are on the crystal's structure and ground state.", "Another structure of this formula, one built by analogy with a form of Rb₂CdCl₄, in space group I4/mmm, lies 6 meV per atom below the crystal."], "on_the_method": {"known_error": "In our tests on ten ionic halides to which it gave 4 to 6 eV, HSE06 was 1.1 to 2.6 eV narrower than the measured band gap."}}, "run_times": {"this_property": ["HSE06 single point with band energies (14 atoms, 12 k-points, bands at 5 k-points): 16 s on 16 vCPUs (Intel Xeon).", "r²SCAN single point, 2 runs (14 atoms): 12 s (3×3×3 k-mesh) and 23 s (72 k-points) on 4 vCPUs (Intel Xeon).", "r²SCAN single point with band energies (14 atoms, 3×3×3 k-mesh, bands at 55 k-points): 24 s on 16 vCPUs (Intel Xeon).", "r²SCAN single point with band energies (14 atoms, 3×3×3 k-mesh, bands at 5 k-points): 9 s on 4 vCPUs (Intel Xeon).", "r²SCAN+SOC single point with band energies (14 atoms, 3×3×3 k-mesh, with a search for the band edges over many further k-points): 18 s on 16 vCPUs (Intel Xeon).", "Together these used 18 vCPU-minutes.", "Of these, the runs added for a study of the band edges with spin–orbit coupling (methods run: r²SCAN, r²SCAN+SOC) used 14 vCPU-minutes.", "A calculation may also rest on runs that weren't added for it."]}}